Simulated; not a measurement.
{"formula": "InSe", "space_group": "R3m", "property": "relaxed structure and ground state", "method": {"name": "r²SCAN+D4", "program": "dft", "in_general": "The crystal is relaxed with density functional theory in a plane-wave PAW code, using r²SCAN+D4, with spin. That is r²SCAN, a meta-GGA functional, with the D4 correction for dispersion forces. DFT starts from a learned potential's guess (PET-MAD or PET-OMat) where that lies near the starting structure, and from the starting structure too where the guess goes far. A few collinear magnetic orders are tried wherever a moment survives, and the relaxation keeps the starting symmetry unless such an order lowers it. All this is at 0 K, for perfectly ordered crystals, without zero-point energy, spin–orbit coupling or a Hubbard U. D4 adds an attraction between pairs of atoms, whose strength goes by their elements, their numbers of neighbours and their estimated charges, and a term for triples. For many elements the pairs' strength can change abruptly with the number of neighbours, which put steps of up to 40 meV per atom in the energies of their measured crystals as we scaled the cells. Such steps turned up with Be, Na, Mg, K, Ca, Cr, Mn, Fe, Co, Ni, Rb, Sr, Tc, Ru, Pd, In, Sn, Cs, Ba, Eu, Re, Os, Tl and Pb, though seldom with some of them. Smaller ones, of up to about 7 meV per atom, also turned up with some of the other elements, most often Mo and W."}, "notes": ["The dispersion term of r²SCAN+D4 can change abruptly with an atom's number of neighbours. As we scaled measured crystals' cells, this put steps of up to 8 meV per atom in the energies of some with In. We didn't check this crystal or its elements' references for such a step. One could make its cell and energy wrong."], "structure": {"cell": {"a": 4.029, "c": 25.462}, "sites": [["In", "3a", 0, 0, 0], ["In", "3a", 0, 0, 0.1096], ["Se", "3a", 0, 0, 0.2838], ["Se", "3a", 0, 0, 0.4924]], "relaxed_in": "r²SCAN+D4", "starting_structure": "a calculated one from the Materials Project", "before_relaxation": {"space_group": "R3m", "cell": {"a": 4.047, "c": 25.826}, "sites": [["In", "3a", 0, 0, 0], ["In", "3a", 0, 0, 0.1085], ["Se", "3a", 0, 0, 0.2845], ["Se", "3a", 0, 0, 0.4906]]}}, "values": {"volume_Å3_per_atom": 29.82, "density_g_per_cm3": 5.39, "formation_energy_eV_per_atom": -0.67, "band_gap_eV": 0.84, "least_direct_gap_eV": 0.84, "magnetic_order": "none"}, "notes_on_the_results": {"notes": ["Relaxed InSe: space group R3m, 4 atoms in the primitive cell, 29.82 Å³ per atom, 5.39 g/cm³", "Neighbours: In1 has 3 Se at 2.65 Å and 1 In at 2.79 Å [InSe₃, with angles of 99°]. In2 has 3 Se at 2.65 Å and 1 In at 2.79 Å [InSe₃, with angles of 99°]. Se1 has 3 In at 2.65 Å. Se2 has 3 In at 2.65 Å.", "The strongest bonds, judged by their lengths, form layers, and the shortest contact between those is Se–Se at 3.94 Å.", "Formation energy: −0.670 eV per atom, from fcc In (space group Fm-3m, not its usual form) and trigonal Se (space group P3_121).", "Magnetism: no moments survive from a start with parallel spins.", "Band gap (r²SCAN+D4): 0.84 eV, direct, at the zone-boundary point k = (0, 0, 1.5). Here k is in the reciprocal axes of the conventional cell."]}, "run_times": {"this_calculation": ["r²SCAN+D4 single point (4 atoms, 100 k-points, spin-polarised): 15 s on 4 vCPUs (Intel Xeon).", "r²SCAN+D4 relaxation, 2 runs (4 atoms): 17 s (392 k-points, 2 steps) and 19 s (100 k-points, 7 steps) on 4 vCPUs (Intel Xeon).", "r²SCAN+D4 single point with band energies, 2 runs (4 atoms, 242 k-points): 11 s (bands at 16 k-points) and 25 s (bands at 150 k-points) on 4 vCPUs (Intel Xeon).", "Together these used 5.8 vCPU-minutes."]}}